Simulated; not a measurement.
{"formula": "Fe21Al2B6", "space_group": "Fm-3m", "property": "plasma frequency and Fermi velocity", "method": {"name": "r²SCAN", "program": "The DFT code and BoltzTraP2 26.3.1", "known_error": "In our tests on 28 metals, its plasma frequencies missed the measured ones by 13% in the median and were mostly too high, most of all in the magnets Fe and FeSn, at 1.7 and 2.6 times the measured."}, "notes": ["BoltzTraP2 interpolated the bands from 2925 irreducible k-points. The sums over the Fermi surface are at 300 K, without spin–orbit coupling. The plasma frequency is Drude's, unscreened. All electrons are taken to have one mean free path λ, which isn't calculated. Correlations that make electrons heavier are left out.", "These are the figures of the magnetic order that is given, and can change much with that order.", "The remaining notes are on the crystal's structure and ground state.", "r²SCAN puts the magnetic metals Cr, Fe and Co too low in energy beside many of their compounds, so one that has been made can seem unstable, most of all where that element is among its competing phases.", "r²SCAN can give a metal moments that are too large, or that the real one lacks, and can choose the wrong order."], "structure": {"cell": {"a": 10.677}, "sites": [["Fe", "4a", 0, 0, 0], ["Fe", "32f", 0.385, 0.385, 0.385], ["Fe", "48h", 0, 0.1724, 0.1724], ["Al", "8c", 0.25, 0.25, 0.25], ["B", "24e", 0.275, 0, 0]], "relaxed_in": "r²SCAN", "starting_structure": "a calculated one from the Alexandria database"}, "values": {"plasma_frequency_eV": 2.96, "rms_fermi_velocity_1e5_m_per_s": 2.27, "resistivity_times_mean_free_path_1e-16_ohm_m2": 17.0, "spin_polarisation_of_current_percent": 72}, "ground_state": {"method": "r²SCAN", "program": "dft", "energy_above_hull_meV_per_atom": 44, "magnetic_order": "ferromagnetic"}, "notes_on_the_results": {"notes": ["The mean plasma frequency is 2.75 eV for the majority spin and 1.11 eV for the minority spin, which add in squares. In these sums the two spins have 0.22 and 0.47 states per eV and atom, with root-mean-square velocities of 3.73 and 1.02 × 10⁵ m/s. With one relaxation time, the current's spin polarisation is 72%, in favour of the majority spin."]}, "run_times": {"this_property": ["r²SCAN single point with band energies, 41 runs (29 atoms, 7×7×7 k-mesh, spin-polarised): from 23 s (bands at 16 k-points) to 2.0 min (bands at 183 k-points) on 16 vCPUs (AMD EPYC), summing to 52 min.", "BoltzTraP2, band interpolation and Boltzmann transport, 7 runs (29 atoms): from 8 s (23 bands, 16 irreducible k-points) to 3.5 min (23 bands, 2,925 irreducible k-points) on 4 vCPUs (AMD EPYC), summing to 5.1 min.", "Together these used 14 vCPU-hours."]}}